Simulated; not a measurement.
{"material": "amorphous Si₉₀Zr₁₀ oxynitride with 20% N", "family": "silicate glasses and oxynitrides", "design": {"base": "Si", "second": "Zr", "second_percent": 10, "third": null, "third_percent": 0, "fourth": null, "fourth_percent": 0, "nitrogen": 20}, "nominal_atomic_percent": {"N": 12.9, "O": 51.61, "Si": 31.94, "Zr": 3.55}, "method": "One cell of this glass, which learned potentials quenched from the melt and DFT then relaxed. One cell's values scatter about the glass's. Springs kept the hot anions from pairing. So fast a quench leaves more disorder than a real glass has, and the composition may really crystallise or unmix. VASP then calculated the cells in r²SCAN+rVV10 at one k-point, without spin. A cell counts as relaxed if no force is over 0.15 eV/Å. A learned potential proposes how the ions follow a strain or a field, and directions in which it slides are pinned. That can leave one cell's modulus a fifth too high. The moduli are Voigt's averages, an upper bound. Neighbours are counted within 1.32 times the cation's usual distance to its three nearest anions, and their means are over the cations. The mean bond length averages each kind of bond's median. The formation energy is from the elements' crystals and molecules, whose runs had their own cutoff and k-meshes, with no correction. The electrons' responses are plain r²SCAN's. The spectrum is of independent electrons on a finer mesh, with the empty bands raised by HSE06's shift. Tauc's line is fitted where α is 30,000 to 200,000 per cm, and no gap is given where it ends well below the cells' lowest transitions. The index is at 633 nm, from ε∞ in a finite field, with that spectrum's dispersion.", "check_against_measurements": {"summary": "Against measurements on dense films and bulk glasses of oxides and oxynitrides, this method's mean error, and its root-mean-square error in a change, were: density 1% low and 5% (45 cases); Young's modulus 18% low and 21% (29 cases); index 1% high and 3% (34 cases); dielectric constant κ 3% low and 37% (76 cases); Tauc gap 13% low and 23% (31 cases, and 1 with no value). Over amorphous materials of all sorts, they were 1% high and 2% for 50 bond lengths, and 1% high and 13% for 53 coordination numbers. No formation energy or thermal conductivity was compared.", "properties": {"density": {"bar": "met", "least_change_taken_as_resolved": "12%"}, "Young's modulus": {"bar": "missed, with an error in a change of 21% (23% among films), against a bar of 11% and 64% for predicting no change", "least_change_taken_as_resolved": "26%"}, "refractive index": {"bar": "missed, with an error in a change of 4.1% among films, against a bar of 3.5% and 19% for predicting no change", "least_change_taken_as_resolved": "7%"}, "dielectric constant κ": {"bar": "missed, with an error in a change of 37% (45% among films), against a bar of 15% and 90% for predicting no change", "least_change_taken_as_resolved": "45%"}, "Tauc gap": {"bar": "missed, with an error in a change of 23%, against a bar of 9% and 39% for predicting no change", "least_change_taken_as_resolved": "26%"}, "mean bond length": {"bar": "missed, with an error in a change of 2.7% among films, against a bar of 2% and 22% for predicting no change", "least_change_taken_as_resolved": "4%"}, "mean coordination number": {"bar": "missed, with an error in a change of 13% (15% among films), against a bar of 10% and 69% for predicting no change", "least_change_taken_as_resolved": "17%"}}}, "atoms_in_the_cell": {"N": 12, "O": 50, "Si": 31, "Zr": 3}, "density_g_per_cm3": 2.467, "youngs_modulus_gpa": 63.554, "mean_coordination": 4.0, "mean_bond_length_angstrom": 1.679, "formation_energy_ev_per_atom": -2.539, "static_dielectric_constant": 5.071, "refractive_index": 1.596, "tauc_gap_ev": 5.145, "bulk_modulus_gpa": 39.989, "shear_modulus_gpa": 25.728, "electronic_dielectric_constant": 2.5, "hse06_gap_between_levels_at_gamma_ev": 3.914, "failures": [], "structure_from_the_learned_potential": {"cubic_cell_side_angstrom": 11.224, "positions_angstrom": {"N": [[10.012, 5.395, 7.213], [1.709, 5.365, 10.817], [7.485, 6.46, 4.785], [2.734, 2.902, 9.374], [6.512, 9.244, 7.035], [0.445, 3.541, 8.682], [8.678, 9.145, 4.947], [1.474, 0.928, 7.614], [6.436, 11.052, 9.398], [10.312, 6.981, 4.826], [2.726, 1.381, 0.857], [9.162, 4.262, 4.794]], "O": [[7.276, 5.239, 10.395], [5.32, 2.242, 4.849], [8.939, 0.435, 2.628], [7.288, 9.528, 1.582], [2.561, 8.975, 3.412], [0.703, 3.206, 0.879], [7.891, 1.945, 5.189], [0.127, 7.47, 10.425], [4.286, 7.909, 1.689], [9.067, 6.797, 9.344], [5.653, 3.979, 0.754], [0.67, 1.309, 10.307], [4.825, 6.205, 10.919], [6.729, 7.068, 1.19], [3.732, 4.397, 4.754], [3.71, 10.438, 10.031], [1.88, 5.082, 2.425], [2.873, 5.149, 8.359], [9.785, 5.453, 0.1], [6.127, 0.772, 6.845], [9.834, 2.708, 6.854], [6.532, 1.884, 1.982], [1.76, 9.747, 5.815], [9.087, 8.097, 0.312], [2.65, 9.917, 1.046], [2.714, 7.911, 10.113], [10.851, 10.141, 6.844], [5.202, 4.136, 9.337], [1.635, 9.578, 8.458], [8.752, 7.539, 2.732], [0.115, 0.963, 1.786], [7.095, 4.287, 2.921], [4.413, 3.337, 7.054], [6.282, 4.544, 5.541], [8.37, 10.728, 7.317], [2.335, 7.217, 5.192], [7.391, 6.019, 7.526], [5.555, 8.702, 10.677], [4.089, 8.727, 8.054], [5.096, 11.036, 0.664], [4.284, 9.072, 5.452], [9.044, 8.049, 7.208], [5.188, 6.897, 6.446], [6.39, 11.176, 4.284], [0.562, 4.703, 5.27], [1.738, 7.516, 1.283], [11.044, 10.489, 3.742], [9.096, 3.777, 9.278], [10.404, 1.795, 4.298], [8.261, 3.385, 0.656]], "Si": [[1.773, 4.375, 9.319], [7.957, 8.097, 1.459], [5.33, 7.507, 0.511], [1.132, 10.606, 7.272], [5.047, 8.515, 6.774], [1.47, 4.542, 1.019], [8.752, 7.551, 4.339], [7.64, 4.798, 4.315], [5.464, 10.307, 10.417], [9.381, 2.584, 5.288], [6.79, 10.847, 7.824], [9.848, 6.976, 10.704], [2.783, 8.775, 4.998], [6.9, 3.355, 1.574], [8.169, 9.285, 6.568], [8.645, 4.426, 10.694], [3.006, 9.177, 9.148], [3.88, 3.799, 8.496], [1.327, 1.936, 8.898], [6.552, 6.125, 6.174], [8.916, 6.564, 7.797], [10.462, 0.636, 3.103], [2.825, 8.579, 1.881], [5.726, 4.889, 10.648], [6.462, 1.167, 5.326], [4.847, 3.581, 5.549], [3.442, 11.219, 0.507], [1.601, 7.107, 10.937], [1.103, 1.585, 0.647], [10.327, 5.416, 5.499], [10.147, 3.83, 8.012]], "Zr": [[2.116, 5.432, 4.41], [7.067, 0.06, 2.445], [10.826, 9.18, 5.157]]}}, "structure_relaxed_by_dft": {"cubic_cell_side_angstrom": 11.245, "positions_angstrom": {"N": [[10.019, 5.393, 7.227], [1.714, 5.387, 10.866], [7.518, 6.454, 4.801], [2.717, 2.924, 9.381], [6.556, 9.25, 7.012], [0.426, 3.565, 8.709], [8.747, 9.139, 4.95], [1.407, 0.962, 7.624], [6.489, 11.013, 9.399], [10.337, 6.948, 4.814], [2.739, 1.369, 0.832], [9.194, 4.247, 4.795]], "O": [[7.278, 5.244, 10.407], [5.297, 2.267, 4.872], [8.941, 0.405, 2.629], [7.284, 9.524, 1.582], [2.605, 8.993, 3.418], [0.746, 3.205, 0.902], [7.873, 1.974, 5.207], [0.129, 7.474, 10.452], [4.312, 7.903, 1.71], [9.093, 6.78, 9.363], [5.659, 3.988, 0.76], [0.661, 1.327, 10.335], [4.828, 6.213, 10.941], [6.748, 7.06, 1.195], [3.751, 4.508, 4.753], [3.744, 10.449, 10.033], [1.803, 5.13, 2.478], [2.853, 5.192, 8.403], [9.791, 5.46, 0.108], [6.14, 0.759, 6.856], [9.838, 2.715, 6.869], [6.548, 1.89, 2.011], [1.835, 9.912, 5.792], [9.094, 8.101, 0.308], [2.712, 9.927, 1.037], [2.709, 7.944, 10.123], [10.912, 10.08, 6.834], [5.191, 4.153, 9.352], [1.693, 9.611, 8.418], [8.769, 7.544, 2.735], [0.121, 0.969, 1.809], [7.093, 4.285, 2.946], [4.385, 3.421, 7.053], [6.295, 4.55, 5.552], [8.407, 10.745, 7.303], [2.204, 7.336, 5.249], [7.395, 6.024, 7.547], [5.559, 8.704, 10.707], [4.149, 8.734, 8.08], [5.129, 11.057, 0.642], [4.307, 9.064, 5.464], [9.057, 8.04, 7.216], [5.202, 6.896, 6.448], [6.39, 11.212, 4.285], [0.583, 4.695, 5.323], [1.751, 7.552, 1.289], [11.064, 10.469, 3.728], [9.099, 3.78, 9.303], [10.385, 1.741, 4.327], [8.266, 3.41, 0.68]], "Si": [[1.749, 4.395, 9.355], [7.973, 8.098, 1.463], [5.348, 7.505, 0.518], [1.148, 10.65, 7.255], [5.088, 8.517, 6.784], [1.452, 4.572, 1.052], [8.785, 7.545, 4.341], [7.668, 4.795, 4.329], [5.498, 10.304, 10.425], [9.381, 2.574, 5.303], [6.826, 10.85, 7.817], [9.865, 6.98, 10.725], [2.79, 8.852, 5.016], [6.903, 3.365, 1.59], [8.221, 9.296, 6.557], [8.649, 4.433, 10.717], [3.037, 9.189, 9.142], [3.86, 3.831, 8.516], [1.304, 1.955, 8.923], [6.573, 6.128, 6.184], [8.925, 6.56, 7.815], [10.468, 0.605, 3.107], [2.857, 8.598, 1.883], [5.728, 4.893, 10.665], [6.447, 1.184, 5.334], [4.833, 3.627, 5.546], [3.471, 11.239, 0.474], [1.611, 7.129, 10.962], [1.109, 1.577, 0.654], [10.348, 5.403, 5.515], [10.148, 3.835, 8.034]], "Zr": [[2.088, 5.507, 4.456], [7.057, 0.047, 2.435], [10.895, 9.137, 5.144]]}}, "run_times": ["melt and quench on the learned potential PET-MAD-S 1.6 (with VASP's single points, to correct its pressure), 6 runs (96 to 104 atoms): 5,662 to 7,794 s each on 4 vCPUs (AMD EPYC, Intel Xeon).", "r²SCAN+rVV10 relaxation in VASP, 6 runs (96 to 104 atoms): 291 to 458 s each on 16 vCPUs (AMD EPYC, Intel Xeon).", "r²SCAN response to a field in VASP, 4 runs (96 to 104 atoms): 731 to 1,490 s each on 16 vCPUs (AMD EPYC, Intel Xeon).", "r²SCAN response to a field in VASP (again, by damped steps, as the Born charges had missed their sum rule), 2 runs (96 to 104 atoms): 2,917 to 3,213 s each on 16 vCPUs (AMD EPYC).", "r²SCAN+rVV10 force constants in VASP, 4 runs (96 to 104 atoms): 354 to 679 s each on 16 vCPUs (AMD EPYC, Intel Xeon).", "r²SCAN+rVV10 elastic constants in VASP, 6 runs (96 to 104 atoms): 730 to 1,208 s each on 16 vCPUs (AMD EPYC, Intel Xeon).", "HSE06 levels in VASP, 4 runs (96 to 104 atoms): 101 to 267 s each on 16 vCPUs (AMD EPYC, Intel Xeon).", "r²SCAN optical spectrum in VASP, 4 runs (96 to 104 atoms): 346 to 881 s each on 16 vCPUs (AMD EPYC, Intel Xeon)."]}